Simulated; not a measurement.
{"formula": "Ag2HgSiTe2Se2", "space_group": "Fmm2", "property": "band gap", "method": {"name": "HSE06, without phonons or spin–orbit coupling, but for the values that name the coupling", "program": "dft", "known_error": "In our tests on 80 compounds of Cu or Ag, HSE06 missed the measured gap by 0.35 eV on average, and was usually too narrow."}, "notes": ["The change that spin–orbit coupling makes to the gap is from HSE06 made self-consistent with it.", "Coordinates of k are in the reciprocal axes of the conventional cell."], "values": {"band_gap_eV": 0.64, "gap_type": "indirect", "valence_top_at": "zone-boundary point k = (1, 0, 0)", "conduction_bottom_at": "Γ", "least_direct_gap_eV": 0.78, "least_direct_gap_at": "zone-boundary point k = (1, 0, 0)", "band_gap_with_spin_orbit_eV": 0.62, "least_direct_gap_with_spin_orbit_eV": 0.67}, "structure": {"cell": {"a": 8.542, "b": 8.739, "c": 12.099}, "sites": [["Ag", "8b", 0.25, 0.25, 0], ["Hg", "4a", 0, 0, 0.2464], ["Si", "4a", 0, 0, 0.7229], ["Te", "8c", 0, 0.2215, 0.8571], ["Se", "8d", 0.2218, 0, 0.617]], "relaxed_in": "r²SCAN+rVV10", "starting_structure": "a calculated one from the Open Quantum Materials Database"}, "ground_state": {"method": "r²SCAN+rVV10", "program": "dft", "energy_above_hull_meV_per_atom": 77, "band_gap_eV": 0.14, "band_gap_with_spin_orbit_eV": 0.16, "magnetic_order": "none"}, "notes_on_the_results": {"notes": ["The coupling changes the ground state's gap, and its direct gaps on average, by so little that the bands are taken not to be inverted by it."]}, "run_times": {"this_property": ["HSE06 single point with band energies, 4 runs (8 atoms): from 25 s (45 k-points, bands at 3 k-points) to 41 s (75 k-points, bands at 3 k-points) on 16 vCPUs (AMD EPYC), summing to 2.3 min.", "HSE06 single point, 2 runs (8 atoms): 46 s (45 k-points) and 89 s (75 k-points) on 16 vCPUs (AMD EPYC).", "HSE06+SOC single point with band energies, 4 runs (8 atoms, 45 k-points): from 2.8 min (bands at 3 k-points) to 4.2 min (bands at 10 k-points) on 32 vCPUs (AMD EPYC), summing to 15 min.", "Together these used 9.2 vCPU-hours."]}}